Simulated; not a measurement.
{"property": "core-level binding energies and their shifts (XPS)", "surface": "bare Pt(111)", "species": "SiH3(NiPr2) ((diisopropylamino)silane), after a reaction on the surface. It is split into C6H14NSi (bonded to the surface's Pt) and 3 × H (bonded to the surface's Pt). Within the adsorbate 3 Si–H bonds opened.", "structure_from": "r²SCAN+rVV10 in our DFT code relaxed it, after a search with a learned potential. That search was for the whole adsorbate and met this product on the way, so other products may lie lower, and the barrier to it wasn't calculated. In that functional it lies at -4.99 eV from the clean slab and the free adsorbate.", "series": ["Core levels of the products of the adsorption of the monoaminosilanes on bare Pt(111), changing the amino group", "Core levels of the products of the adsorption of SiH3(NiPr2) on the close-packed faces of bare metals, changing the metal"], "slab": "The slab was cut from the bulk crystal, with 4 atomic layers. The lowest 2 are held at the bulk's places. Here its cell has 64 Pt, Si, 17 H, 6 C and N in all, on 1.07 nm², which makes 0.94 of the added species per nm².", "definition": "A binding energy is the energy that takes one electron out of that atom's core shell, with the other electrons relaxed and the nuclei held, as in the main line of an X-ray photoelectron spectrum (XPS). It counts from the Fermi level. For a shift from a gas, the clean face's work function is added. A shift is this line less the other, so that a positive one is a higher binding energy. Its initial-state part is the change in the depth of the shell's Kohn–Sham level without a hole, and its final-state part is the rest, which is negative where the hole is better screened. Satellites, multiplets and vibrations are left out.", "method": "Plane-wave PAW DFT in VASP 6.6.1, in r²SCAN, RPBE and PBEsol, all on that one structure, with a cutoff of 450 eV, real-space projectors, Gaussian smearing of 0.15 eV, a Γ-centred 3×3 mesh, and the Coulomb kernel cut off across the vacuum. The PAW files are Pt, Si_GW, H, C and N_GW. Each energy is the difference of two self-consistent total energies, with and without the hole (ΔSCF). The hole is spherical and has no spin, and the rest of the core is frozen. The runs have no spin. The electron goes to the Fermi level. Our own classical correction, for a charge and its mirror image with the calculated dipole, takes out the repulsion of the hole's periodic images. Charges are Bader's, from critic2, and count the hole's own. They're only a rough guide to a shift, since a hole makes its atom's basin swell, and the border between two atoms of one element moves easily. So a species' gain of Bader electrons overstates what the hole draws from the slab, most of all where its atom is bonded to the surface. A bond here is a distance within about 0.4 Å of the sum of two covalent radii. For H that is 0.3 Å, so a line's fragment may be named without an H that bridges to the surface.", "scale": "The calculation gives only differences, so each functional is made to match one measured line of each element, which no shift depends on: Si 2p3/2 at 107.1 eV in SiH4 gas (our estimate from the 107.3 eV that Ozaki et al., 2016 give for Si 2p, which we take for the doublet's centre); N 1s at 405.52 eV in NH3 gas (as given by Jana and Herbert, 2023); C 1s at 290.84 eV in CH4 gas (as given by Wang and Chong, 2025); Pt 4f7/2 at 71.07 eV from the Fermi level in platinum (as given by NIST Technical Note 1289).", "known_errors": "Our lab check was on faces of metals, clean and with atoms or small molecules. r²SCAN missed 19 measured shifts of the substrate's own top atoms by 0.07 eV on average, or 20% of their mean size (RPBE by 0.06 eV and PBEsol by 0.06 eV), and by 0.1 at most, and had the right sign in 15 of the 15 of 0.2 eV or more. It missed 34 binding energies by 0.20 eV on average, or 0.05% (RPBE by 0.26 eV and PBEsol by 0.27 eV), and by 0.7 at most. In a change of those from one species or surface to another it missed by 0.29 eV, or 23% of the changes' mean size. That met our own marks. It had no case like this one, with such a species on this sort of substrate, so these values' errors may be larger. On the molecules by which we chose the PAW files, r²SCAN's shifts differed on average from those of all-electron PySCF, whose whole core relaxes, by 0.18 eV for Si (7%; 6 molecules; 0.11 eV in the final-state part alone), 0.04 eV for N (1%; 8 molecules; 0.02 eV in the final-state part alone), 0.05 eV for C (1%; 10 molecules; 0.03 eV in the final-state part alone) and 0.03 eV for Pt (2%; 3 molecules; 0.05 eV in the final-state part alone). In tests on Al, Cu or Ru, a line moved by 0.02 eV on average and 0.07 at most with the holes twice as far apart, at the same coverage (6 holes, in PBEsol); by 0.01 eV on average and 0.02 at most with a finer k-mesh (6 holes, in PBEsol); by 0.04 eV on average and 0.14 at most with a cutoff of 600 eV and exact projectors (6 holes, in r²SCAN). At the top of a tall species the holes' distance moved one by 0.11 eV. No thicker slab of a metal was tested. No shift of a surface species from a free molecule was checked against measurements, and such a one also has the error of the face's vacuum level. The lines are for this coverage, and include the field of the species in the other cells. In three PBEsol tests outside metals, a quarter of the coverage moved a line by 0.14 to 0.37 eV, or 14 to 27% of the species' change to the vacuum level. A line also depends on its structure: bonds 0.02 Å shorter moved one molecule's Hf 4f by 0.22 eV.", "substrate": {"about": "Its own lines are of a hole in a supercell of 64 atoms of the bulk crystal, at the slab's calculated lattice. The scales' crystals have lattices of their own, so even a pure metal's line can differ a little from the one that sets its scale.", "binding_energy_eV": {"Pt 4f7/2": {"r²SCAN": 71.06, "RPBE": 71.06, "PBEsol": 71.06}}, "clean_face's_work_function_eV": {"r²SCAN": 5.79, "RPBE": 5.53, "PBEsol": 5.84}, "work_function_with_the_species_in_r²SCAN_eV": 4.47}, "lines": [{"line": "Si 2p3/2", "atom": "Si1", "which_is": "Si in C6H14NSi, bonded to N, and to 3 Pt of the surface", "atoms_like_it_with_itself": 1, "bond_lengths_ang": {"N": [1.67], "surface Pt": [2.26, 2.28, 2.31]}, "height_over_the_clean_face's_outermost_heavy_atom_ang": 1.6, "binding_energy_eV": {"r²SCAN": 99.74, "RPBE": 99.77, "PBEsol": 99.83}, "shifts": [{"from": "free SiH3(NiPr2)'s Si bonded to 3 H and N", "eV": {"r²SCAN": -0.89, "RPBE": -1.05, "PBEsol": -0.72}, "initial-state_part_in_r²SCAN_eV": 2.35, "final-state_part_in_r²SCAN_eV": -3.24}], "in_r²SCAN": {"bader_charge_without_and_with_the_hole_e": [2.28, 1.22], "species'_gain_of_bader_electrons_with_the_hole": 1.88, "correction_for_the_hole's_images_already_included_eV": -0.01}}, {"line": "N 1s", "atom": "N2", "which_is": "N in C6H14NSi, bonded to 2 C and Si", "atoms_like_it_with_itself": 1, "bond_lengths_ang": {"C": [1.48, 1.48], "Si": [1.67]}, "height_over_the_clean_face's_outermost_heavy_atom_ang": 3.3, "binding_energy_eV": {"r²SCAN": 397.78, "RPBE": 397.86, "PBEsol": 397.94}, "shifts": [{"from": "free SiH3(NiPr2)'s N bonded to 2 C and Si", "eV": {"r²SCAN": -0.06, "RPBE": -0.2, "PBEsol": -0.03}, "initial-state_part_in_r²SCAN_eV": 2.17, "final-state_part_in_r²SCAN_eV": -2.23}], "in_r²SCAN": {"bader_charge_without_and_with_the_hole_e": [-1.56, -1.35], "species'_gain_of_bader_electrons_with_the_hole": 0.68, "correction_for_the_hole's_images_already_included_eV": -0.12}}, {"line": "C 1s", "atom": "C3", "which_is": "C in C6H14NSi, bonded to H, N and 2 C", "atoms_like_it_with_itself": 2, "bond_lengths_ang": {"H": [1.09], "N": [1.48], "C": [1.53, 1.53]}, "height_over_the_clean_face's_outermost_heavy_atom_ang": 4.2, "doubt": "The hole draws much of an electron from the slab, although it lies over 4 Å above the surface. That state may be weak in a spectrum, whose main line would then lie higher.", "binding_energy_eV": {"r²SCAN": 285.63, "RPBE": 285.69, "PBEsol": 285.65}, "shifts": [{"from": "free SiH3(NiPr2)'s C bonded to H, N and 2 C", "eV": {"r²SCAN": 0.06, "RPBE": -0.06, "PBEsol": 0.06}, "initial-state_part_in_r²SCAN_eV": 1.51, "final-state_part_in_r²SCAN_eV": -1.45}], "in_r²SCAN": {"bader_charge_without_and_with_the_hole_e": [0.38, -0.72], "species'_gain_of_bader_electrons_with_the_hole": 0.46, "range_of_the_like_atoms'_initial-state_shifts_from_this_one_eV": [0.0, 0.06], "correction_for_the_hole's_images_already_included_eV": -0.24}}, {"line": "C 1s", "atom": "C4", "which_is": "C in C6H14NSi, bonded to 3 H and C", "atoms_like_it_with_itself": 4, "bond_lengths_ang": {"H": [1.09, 1.09, 1.1], "C": [1.53]}, "height_over_the_clean_face's_outermost_heavy_atom_ang": 4.0, "binding_energy_eV": {"r²SCAN": 284.3, "RPBE": 284.41, "PBEsol": 284.27}, "shifts": [{"from": "free SiH3(NiPr2)'s C bonded to 3 H and C", "eV": {"r²SCAN": -0.22, "RPBE": -0.32, "PBEsol": -0.22}, "initial-state_part_in_r²SCAN_eV": 1.25, "final-state_part_in_r²SCAN_eV": -1.47}], "in_r²SCAN": {"bader_charge_without_and_with_the_hole_e": [0.0, -1.11], "species'_gain_of_bader_electrons_with_the_hole": 0.38, "range_of_the_like_atoms'_initial-state_shifts_from_this_one_eV": [-0.03, 0.14], "correction_for_the_hole's_images_already_included_eV": -0.23}}, {"line": "Pt 4f7/2", "atom": "Pt5", "which_is": "surface Pt bonded to H and 9 Pt, and to Si of the species", "atoms_like_it_with_itself": 1, "bond_lengths_ang": {"H": [1.86], "Pt": "2.81 to 2.89", "species Si": [2.31]}, "height_over_the_clean_face's_outermost_heavy_atom_ang": 0.1, "binding_energy_eV": {"r²SCAN": 71.47, "RPBE": 71.41, "PBEsol": 71.37}, "shifts": [{"from": "the substrate's own line", "eV": {"r²SCAN": 0.41, "RPBE": 0.34, "PBEsol": 0.3}, "initial-state_part_in_r²SCAN_eV": -0.06, "final-state_part_in_r²SCAN_eV": 0.47}], "in_r²SCAN": {"bader_charge_without_and_with_the_hole_e": [-0.39, -0.24], "correction_for_the_hole's_images_already_included_eV": 0.0}}, {"line": "Pt 4f7/2", "atom": "Pt6", "which_is": "surface Pt bonded to 2 H and 9 Pt", "atoms_like_it_with_itself": 2, "bond_lengths_ang": {"H": [1.85, 1.86], "Pt": "2.75 to 2.89"}, "height_over_the_clean_face's_outermost_heavy_atom_ang": 0.1, "binding_energy_eV": {"r²SCAN": 71.02, "RPBE": 70.99, "PBEsol": 70.97}, "shifts": [{"from": "the substrate's own line", "eV": {"r²SCAN": -0.04, "RPBE": -0.08, "PBEsol": -0.1}, "initial-state_part_in_r²SCAN_eV": -0.33, "final-state_part_in_r²SCAN_eV": 0.29}], "in_r²SCAN": {"bader_charge_without_and_with_the_hole_e": [-0.02, 0.06], "correction_for_the_hole's_images_already_included_eV": 0.0}}, {"line": "Pt 4f7/2", "atom": "Pt7", "which_is": "surface Pt bonded to 9 Pt, and to Si of the species", "atoms_like_it_with_itself": 2, "bond_lengths_ang": {"Pt": "2.72 to 2.96", "species Si": [2.28]}, "height_over_the_clean_face's_outermost_heavy_atom_ang": 0.1, "binding_energy_eV": {"r²SCAN": 71.37, "RPBE": 71.31, "PBEsol": 71.27}, "shifts": [{"from": "the substrate's own line", "eV": {"r²SCAN": 0.31, "RPBE": 0.25, "PBEsol": 0.21}, "initial-state_part_in_r²SCAN_eV": -0.1, "final-state_part_in_r²SCAN_eV": 0.41}], "in_r²SCAN": {"bader_charge_without_and_with_the_hole_e": [-0.47, -0.33], "range_of_the_like_atoms'_initial-state_shifts_from_this_one_eV": [0.0, 0.12], "correction_for_the_hole's_images_already_included_eV": 0.0}}, {"line": "Pt 4f7/2", "atom": "Pt8", "which_is": "surface Pt bonded to H and 9 Pt", "atoms_like_it_with_itself": 4, "bond_lengths_ang": {"H": [1.85], "Pt": "2.73 to 2.89"}, "height_over_the_clean_face's_outermost_heavy_atom_ang": 0.0, "binding_energy_eV": {"r²SCAN": 70.88, "RPBE": 70.84, "PBEsol": 70.84}, "shifts": [{"from": "the substrate's own line", "eV": {"r²SCAN": -0.19, "RPBE": -0.22, "PBEsol": -0.23}, "initial-state_part_in_r²SCAN_eV": -0.39, "final-state_part_in_r²SCAN_eV": 0.2}], "in_r²SCAN": {"bader_charge_without_and_with_the_hole_e": [-0.04, 0.03], "range_of_the_like_atoms'_initial-state_shifts_from_this_one_eV": [-0.01, 0.07], "correction_for_the_hole's_images_already_included_eV": 0.0}}], "agreement_of_the_functionals": {"shifts_whose_sign_they_agree_on": 5, "shifts_whose_sign_they_disagree_on": 0, "other_shifts_within_0.1_eV_of_zero_in_one_or_more": 3, "their_mean_span": "0.13 eV, or 47% of the shifts' mean size"}, "clean_face's_top_atoms'_binding_energies_in_r²SCAN_eV": ["Pt bonded to 9 Pt, 0.0 Å deep: 70.72", "Pt bonded to 12 Pt, 2.3 Å deep: 71.01"], "structure": {"about": "In Å, with z along the outward normal. The atoms with lines are numbered, and the rest of the species and the slab's nearest atoms follow.", "cell_ang": [[11.102, 0.0, 0.0], [-5.551, 9.615, 0.0], [0.0, 0.0, 23.0]], "atoms": ["Si1 0.00 0.00 0.00", "N2 -0.06 -0.07 1.67", "C3 0.03 1.10 2.57", "C4 1.36 1.82 2.38", "Pt5 1.47 -0.91 -1.53", "Pt6 -6.82 -0.92 -1.55", "Pt7 -1.35 -0.95 -1.57", "Pt8 2.86 1.59 -1.60", "C -1.58 -1.52 2.99", "C -0.25 -1.42 2.26", "C 0.94 -1.83 3.11", "C -1.15 2.04 2.36", "H -1.62 -0.84 3.85", "H -2.41 -1.28 2.32", "H -1.73 -2.54 3.36", "H -0.30 -2.11 1.40", "H 1.06 -1.18 3.98", "H 1.86 -1.79 2.53", "H 0.81 -2.85 3.47", "H -0.01 0.70 3.59", "H 1.43 2.24 1.38", "H 2.20 1.14 2.52", "H 1.45 2.64 3.10", "H -2.10 1.51 2.49", "H -1.11 2.87 3.08", "H -1.13 2.46 1.35", "H -8.21 -1.74 -0.66", "H 4.24 0.74 -0.71", "Pt 0.10 1.64 -1.56", "Pt -2.69 -3.31 -1.62", "Pt -4.07 -0.94 -1.59", "Pt 1.49 3.96 -1.62", "Pt 4.25 3.95 -1.63", "Pt -5.44 -3.31 -1.64", "Pt 1.48 2.31 -3.90", "Pt 0.07 -3.33 -1.64", "Pt 5.65 1.57 -1.55", "Pt 4.27 2.30 -3.91", "Pt -1.29 -2.48 -3.92", "Pt -8.23 -3.34 -1.58", "Pt -2.68 -0.09 -3.89", "Pt -6.85 -2.48 -3.90", "Pt -5.47 -0.09 -3.89", "Pt 2.86 -0.09 -3.88", "Pt -2.66 1.56 -1.59", "Pt 1.48 -2.48 -3.90", "Pt 0.10 -0.09 -3.88", "H -4.04 0.71 -0.72", "Pt -6.85 -5.66 -1.63"]}, "run_times": ["the ground state of a slab in VASP, in PBEsol and then RPBE and then r²SCAN (89 atoms): 2,221 s on 16 vCPUs (AMD EPYC).", "a core hole of a slab in VASP, in PBEsol and then RPBE and then r²SCAN, 8 runs (89 atoms): 1,692 to 3,558 s each on 16 vCPUs (AMD EPYC, Intel Xeon)."]}